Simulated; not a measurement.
{"formula": "Y3Pd2", "space_group": "R-3", "property": "relaxed structure and formation energy", "method": {"name": "r²SCAN", "program": "dft", "known_error": "On alloys and other crystals with few anions or none in our tests, it missed measured formation enthalpies by 0.05 eV per atom and volumes by 1.5% on average. Its competing phases and elements may have used one too. Put on one zero, their energies agreed within 0.13 meV per atom in nine of ten, but about one magnetic run in fifty ended in another state."}, "notes": ["A learned potential took the relaxation's first steps, and DFT finished it. No distortion of lower symmetry was looked for, except any that an order of spins or orbitals brings, so the crystal may be unstable against one.", "The hull is built from a list of measured and predicted phases of these elements, in the same method. Most of those were relaxed by a learned potential and then loosely by DFT, which in a few left the potential's cell as it was.", "In our tests the cohesive energies of 22 transition metals missed by 0.4 eV per atom on average, and a compound carries its elements' errors in proportion.", "The states at the Fermi level are averaged over about 0.1 eV.", "A label such as Y1 counts that element's sites, in the structure's order."], "caution": "Some of these results are doubtful; see the notes after them.", "values": {"formation_energy_eV_per_atom": -0.732, "energy_above_hull_meV_per_atom": 13, "cohesive_energy_eV_per_atom": 4.84, "band_gap_eV": 0.0, "states_at_fermi_level_per_eV_per_atom": 1.03, "unenhanced_sommerfeld_coefficient_mJ_per_K2_per_mol_of_atoms": 2.44, "density_g_per_cm3": 6.49, "volume_Å3_per_atom": 24.52, "magnetic_order": "none", "dimensions_of_bonding": 3, "is_polar": false, "nearest_neighbours_Å": {"Y–Pd": 2.88}, "neighbours": {"Y1": "6 Pd at 3.01 Å and 8 Y (2 at 3.39 and 6 at 3.53 Å)", "Y2": "6 Pd (3 at 2.88 and 3 at 3.09 Å) and 4 Y (1 at 3.39 and 3 at 3.58 Å)", "Y3": "5 Pd at 2.89 to 3.30 Å and 7 Y at 3.53 to 3.74 Å", "Pd": "8 Y at 2.88 to 3.30 Å and 1 Pd at 2.88 Å"}, "lowest_mixture_of_other_formulas": [{"formula": "YPd", "space_group": "Cmcm", "share_of_atoms": 0.6, "formation_energy_eV_per_atom": -0.921, "structure_is_from": "the Materials Project"}, {"formula": "Y3Pd", "space_group": "Pnma", "share_of_atoms": 0.4, "formation_energy_eV_per_atom": -0.481, "structure_is_from": "the Materials Project"}], "energy_above_that_mixture_meV_per_atom": 13}, "structure": {"cell": {"a": 8.775, "c": 16.549}, "sites": [["Y", "3a", 0, 0, 0], ["Y", "6c", 0, 0, 0.205], ["Y", "18f", 0.0146, 0.2512, 0.5925], ["Pd", "18f", 0.0211, 0.6104, 0.5684]], "relaxed_in": "r²SCAN", "before_relaxation": {"source": "a calculated one from the Materials Project", "space_group": "R-3", "cell": {"a": 8.775, "c": 16.577}, "sites": [["Y", "3a", 0, 0, 0], ["Y", "6c", 0, 0, 0.2052], ["Y", "18f", 0.0145, 0.2509, 0.5925], ["Pd", "18f", 0.0217, 0.6106, 0.5683]]}}, "notes_on_the_results": {"notes": ["The formation energy is relative to hcp Y (ferromagnetic in r²SCAN, unlike the real metal; the moments lower it by about 40 meV per atom) and fcc Pd (ferromagnetic in r²SCAN, unlike the real metal; the moments lower it by about 10 meV per atom).", "Learned potentials relaxed some other structures of this formula and put them higher, and DFT didn't calculate them, so one may still be lower. The nearest is in space group P4/mbm, and is estimated to lie about 20 meV per atom higher.", "The relaxed crystal is itself among the listed phases, one from the Materials Project, and the Materials Project or the COD lists a sample in its space group.", "No lower state came from starting with parallel or opposed spins."]}, "run_times": {"relaxation_and_ground_state": ["r²SCAN single point, 7 runs (15 atoms): from 7 s to 21 s (both of those: 80 k-points, spin-polarised, light settings) on 16 vCPUs, summing to 70 s.", "r²SCAN single point, 3 runs (15 atoms, 80 k-points, spin-polarised, light settings): 3 s each on one H100 GPU, summing to 9 s.", "r²SCAN single point, 9 runs (15 atoms, 80 k-points, light settings): from 21 s to 79 s (both of those: spin-polarised) on 4 vCPUs, summing to 6.6 min.", "r²SCAN relaxation (15 atoms, 5×5×5 k-mesh, 4 steps): 9 s on 16 vCPUs (AMD EPYC).", "r²SCAN single point with band energies (15 atoms, 162 k-points, bands at 112 k-points): 17 s on 16 vCPUs (AMD EPYC).", "Together these used 52 vCPU-minutes and 9 s of an H100."]}}